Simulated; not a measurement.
{"formula": "TlCaMnBr6", "space_group": "P-3", "property": "relaxed structure and formation energy", "method": {"name": "r²SCAN+U+rVV10 (U = 1.7 eV on Mn)", "program": "our DFT code", "known_error": "On oxides and halides with a U in our tests, it missed measured formation enthalpies by 0.03 eV per atom and volumes by 2% on average. Its competing phases and elements may have used any of our builds. Put on one zero, their energies agreed within 0.13 meV per atom in nine of ten, but about one magnetic run in fifty ended in another state."}, "notes": ["A learned potential took the relaxation's first steps, and DFT finished it. No distortion of lower symmetry was looked for, except any that an order of spins or orbitals brings, so the crystal may be unstable against one.", "The values with spin–orbit coupling rest on a further run, with no atom moved and the spins started along c. All the others leave it out. In our tests on six compounds, our DFT code and VASP differed by 0.01 eV per atom on average in the coupling's effect on the formation energy.", "The hull is built from a list of measured and predicted phases of these elements, in the same method. Most of those were relaxed by a learned potential and then loosely by DFT, which in a few left the potential's cell as it was.", "The energies of the metals with a U, and of O₂, F₂ and Cl₂, each have a shift that is fitted to measured formation enthalpies.", "A label such as Tl1 counts that element's sites, in the structure's order.", "The formation energy is relative to hcp Tl, fcc Ca, Mn's fitted energy and solid Br₂.", "Our list of phases has no other structure of this formula, so none was compared.", "In our tests on five chlorides and bromides, the gap in r²SCAN with a U was up to 1.5 eV too narrow.", "r²SCAN+U+rVV10 can choose the wrong magnetic order, or give one to a crystal that really has none."], "values": {"formation_energy_eV_per_atom": -1.364, "energy_above_hull_meV_per_atom": 63, "band_gap_eV": 0.64, "gap_is_direct": false, "least_direct_gap_eV": 0.71, "density_g_per_cm3": 4.55, "volume_Å3_per_atom": 31.56, "magnetic_order": "antiferromagnetic", "kind_of_order_is_decided_in_this_method": true, "net_moment_μB_per_formula_unit": 0.0, "formation_energy_with_spin_orbit_eV_per_atom": -1.347, "band_gap_with_spin_orbit_eV": 0.63, "dimensions_of_bonding": 3, "is_polar": false, "nearest_neighbours_Å": {"Mn–Br": 2.57, "Ca–Br": 2.81, "Tl–Br": 2.82}, "neighbours": {"Tl1": "6 Br at 2.82 Å [TlBr₆ octahedron, angles 86 to 94°]", "Tl2": "6 Br at 3.24 Å [TlBr₆ octahedron]", "Ca": "6 Br (3 at 2.81 and 3 at 2.95 Å) [CaBr₆ octahedron, angles 81 to 97°]", "Mn": "6 Br (3 at 2.57 and 3 at 2.82 Å) [MnBr₆ octahedron, uneven bonds, angles 85 to 96°]", "Br1": "1 Mn at 2.57 Å, 1 Ca at 2.81 Å and 1 Tl at 3.24 Å", "Br2": "1 Tl at 2.82 Å, 1 Mn at 2.82 Å and 1 Ca at 2.95 Å"}, "lowest_mixture_of_other_formulas": [{"formula": "MnBr2", "space_group": "P-3m1", "share_of_atoms": 0.333, "formation_energy_eV_per_atom": -1.26}, {"formula": "TlCaBr3", "space_group": "Cmcm", "share_of_atoms": 0.278, "formation_energy_eV_per_atom": -1.785, "structure_is_from": "the Materials Project"}, {"formula": "TlBr3", "space_group": "C2/m", "share_of_atoms": 0.222, "formation_energy_eV_per_atom": -0.577, "structure_is_by_analogy": true}, {"formula": "CaBr2", "space_group": "R-3m", "share_of_atoms": 0.167, "formation_energy_eV_per_atom": -2.298, "structure_is_from": "Alexandria"}], "energy_above_that_mixture_meV_per_atom": 63}, "structure": {"cell": {"a": 7.121, "c": 12.936}, "sites": [["Tl", "1a", 0, 0, 0], ["Tl", "1b", 0, 0, 0.5], ["Ca", "2d", "1/3", "2/3", 0.2311], ["Mn", "2d", "1/3", "2/3", 0.7461], ["Br", "6g", 0.009, 0.3777, 0.6432], ["Br", "6g", 0.0327, 0.6844, 0.8823]], "relaxed_in": "r²SCAN+U+rVV10 (U = 1.7 eV on Mn)", "before_relaxation": {"source": "a calculated one from the Alexandria database", "space_group": "P-31c", "cell": {"a": 7.185, "c": 13.991}, "sites": [["Tl", "2b", 0, 0, 0], ["Ca", "2c", "1/3", "2/3", 0.25], ["Mn", "2d", "2/3", "1/3", 0.25], ["Br", "12i", 0.0347, 0.385, 0.6414]]}}, "notes_on_the_results": {"notes": ["The crystal's relaxation began in space group P-31c with 18 atoms in the primitive cell, and didn't keep that symmetry.", "Through its 6 Br, each Tl shares corners with 6 Ca and 6 Mn. Through its 6 Br, Ca shares edges with 3 Mn, and corners with 6 Tl. Through its 6 Br, Mn shares edges with 3 Ca, and corners with 6 Tl.", "The CaBr₂ in the mixture lies 7 meV per atom below a measured form, which is in space group Pnnm (COD 4031227).", "Against the structure on which the magnetic orders were first compared, the lowest one's relaxation shifts atoms by up to 0.24 Å.", "Occupations of the d shells' natural orbitals, out of 1 for each spin, with U = 1.7 eV on Mn: Mn, majority 1.00 × 3, 0.98 × 2 and minority 0.10 × 2, 0.03 × 3.", "The band gap is indirect, from a point near k = (0.02, 0.24, 0.43) to A. At their nearest, the two edges' k-points lie 0.25 Å⁻¹ apart. The least direct gap lies at a point near k = (0.05, 0.16, 0.43). Here k is in the reciprocal axes of the conventional cell."]}, "run_times": {"relaxation_and_ground_state": ["The learned potential PET-OMat, first guess at the structure, which DFT may not use (18 atoms): 11 s on 4 vCPUs (AMD EPYC).", "Our DFT code, r²SCAN+U+rVV10 single point, 24 runs (spin-polarised): from 7 s (18 atoms, 32 k-points) to 57 s (36 atoms, 32 k-points, light settings) on 16 vCPUs, summing to 8.8 min.", "Our DFT code, r²SCAN+U+rVV10 search for the lowest filling of the orbitals (18 atoms, 2×2×2 k-mesh, spin-polarised, light settings): 32 s on 4 vCPUs (AMD EPYC).", "Our DFT code, r²SCAN+U+rVV10 relaxation, 8 runs (spin-polarised): from 16 s (18 atoms, 75 k-points, 2 steps) to 3.0 min (36 atoms, 32 k-points, 8 steps) on 16 vCPUs, summing to 11 min.", "Our DFT code, r²SCAN+U+rVV10 single point with band energies, 4 runs (18 atoms, spin-polarised): from 17 s (32 k-points, bands at 11 k-points) to 64 s (75 k-points, bands at 66 k-points) on 16 vCPUs (Intel Xeon), summing to 2.7 min.", "Our DFT code, r²SCAN+U+rVV10+SOC single point with band energies (18 atoms, 32 k-points, bands at 11 k-points): 72 s on 16 vCPUs (Intel Xeon).", "Together these used 6.5 vCPU-hours."]}}